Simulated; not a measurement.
{"material": "amorphous AlPO₄ on InGaAs₂", "family": "amorphous insulators on silicon, germanium and other cubic channels", "design": {"channel": "InGaAs2", "host": "P", "guest": "Al", "share": 0.5, "nitrogen": 0}, "what": "one cell of amorphous AlPO₄", "formula": "Al19O76P19", "method": "Quenched from the melt with the learned potential PET-MAD, which also gave the vibrations, and relaxed with its cell in r²SCAN (our DFT code). The gap with vibrations is from one snapshot, so its difference from the gap at rest is noisy. A gap is at Γ. It passes over one filled level for every 20 anions, and up to as many empty ones that are spread over fewer than ten atoms. The optical permittivity is from r²SCAN in VASP.", "check_against_measurements": {"summary": "This method failed its check, against internal photoemission from one group on 12 channels and photoemission from seven groups on silicon. Between channels, a change in the insulator's conduction edge over the channel's valence edge was 0.68 eV off (root mean square), where 0.5 was allowed and predicting no change gives 0.70. A change of insulator was 0.69 eV off for electrons, against 0.64, and 0.87 for holes, against 0.92. Without silica, both were about twice as far off as predicting no change. Against internal photoemission, the conduction edges of insulators other than silica lay 0.5 eV too low on silicon, on average, and 0.5 eV too high on germanium. Barriers for holes were 0.7 eV too high on average, and Al₂O₃'s and HfO₂'s on silicon 0.9 to 2.3 eV too high. Nine of the alloy channels weren't compared, SiGe among them. The channel's gap, which the barrier for electrons subtracts, is unchecked, as are the density, the permittivity and the bonds.", "properties": {}}, "caveats": ["By our own rule, a cell is partly crystallised if its cations' strongest Bragg peak is over half a perfect crystal's. Glassy ones have 0.15 to 0.4 of it, and some lie between.", "The hybrid's gaps of these glasses can miss those of real films by about 2 eV either way. Silica's is 9.9 eV against a measured 8.9 (Afanas'ev and Stesmans, 2000)."], "quench_ps": 13.8, "partly_crystallised": false, "density_g_cm3": 2.127, "optical_permittivity_zz": 2.079, "gap_ev": {"r2scan": 5.063, "hse06": 6.139, "dielectric_dependent_pbe0": 9.265, "dielectric_dependent_pbe0_with_vibrations": 8.912}, "cations": {"Al": {"anions_around": 4.158, "median_bond_angstrom": 1.765}, "P": {"anions_around": 4.0, "median_bond_angstrom": 1.531}}, "largest_force_left_ev_angstrom": 0.053, "structure_from_learned_potential": {"lattice_angstrom": [[12.12, 0.0, 0.0], [0.0, 12.12, 0.0], [0.0, 0.0, 12.12]], "sites_fractional": [["O", 0.5153, 0.8306, 0.7991], ["O", 0.7652, 0.5789, 0.5471], ["O", 0.9993, 0.2173, 0.4946], ["P", 0.0782, 0.0928, 0.1835], ["Al", 0.0733, 0.1381, 0.9247], ["O", 0.0809, 0.6668, 0.8114], ["O", 0.3963, 0.4577, 0.3571], ["P", 0.7134, 0.0005, 0.3384], ["Al", 0.2427, 0.6482, 0.4383], ["O", 0.0257, 0.8333, 0.317], ["Al", 0.8984, 0.9612, 0.5076], ["O", 0.7207, 0.0443, 0.2197], ["O", 0.1532, 0.9832, 0.187], ["Al", 0.7432, 0.5372, 0.6883], ["Al", 0.6616, 0.2604, 0.7051], ["Al", 0.2257, 0.1765, 0.3743], ["P", 0.7118, 0.8337, 0.6102], ["O", 0.4151, 0.0475, 0.5659], ["Al", 0.3612, 0.5949, 0.0113], ["O", 0.2282, 0.1282, 0.5139], ["O", 0.5261, 0.3146, 0.7718], ["O", 0.0347, 0.9138, 0.5035], ["P", 0.191, 0.365, 0.8989], ["P", 0.2822, 0.046, 0.8283], ["O", 0.815, 0.8024, 0.1549], ["O", 0.8938, 0.339, 0.875], ["O", 0.5927, 0.484, 0.2527], ["Al", 0.539, 0.4485, 0.3859], ["O", 0.3544, 0.8653, 0.214], ["P", 0.9088, 0.1955, 0.5722], ["O", 0.4824, 0.63, 0.9493], ["O", 0.8206, 0.2131, 0.1207], ["O", 0.7946, 0.2455, 0.5416], ["O", 0.133, 0.2597, 0.8729], ["O", 0.5312, 0.9612, 0.9661], ["P", 0.656, 0.4391, 0.157], ["P", 0.6829, 0.6379, 0.4731], ["O", 0.1848, 0.7531, 0.1787], ["O", 0.6026, 0.5783, 0.7373], ["O", 0.6831, 0.4022, 0.6737], ["O", 0.1213, 0.4628, 0.8541], ["O", 0.7299, 0.6764, 0.3633], ["O", 0.662, 0.699, 0.9091], ["Al", 0.8323, 0.0672, 0.1353], ["O", 0.3642, 0.6776, 0.1271], ["O", 0.835, 0.9684, 0.0315], ["O", 0.7308, 0.7994, 0.7282], ["O", 0.9967, 0.8475, 0.0727], ["O", 0.7832, 0.4121, 0.1891], ["O", 0.1296, 0.7325, 0.4662], ["P", 0.8714, 0.8479, 0.0505], ["P", 0.2756, 0.4289, 0.3445], ["O", 0.6636, 0.8845, 0.3288], ["O", 0.643, 0.7424, 0.5442], ["O", 0.353, 0.944, 0.8526], ["O", 0.9615, 0.0503, 0.2004], ["O", 0.2067, 0.9055, 0.3893], ["O", 0.0874, 0.144, 0.0691], ["O", 0.3068, 0.3682, 0.8499], ["Al", 0.5368, 0.6861, 0.8208], ["Al", 0.5465, 0.4479, 0.7098], ["O", 0.3196, 0.6971, 0.3268], ["Al", 0.7867, 0.7158, 0.8393], ["O", 0.9428, 0.135, 0.867], ["O", 0.3444, 0.15, 0.8602], ["O", 0.3482, 0.226, 0.6512], ["O", 0.1952, 0.3821, 0.0274], ["O", 0.5214, 0.033, 0.7671], ["O", 0.2493, 0.3166, 0.3886], ["O", 0.7596, 0.1996, 0.7908], ["O", 0.3383, 0.2635, 0.1313], ["O", 0.6462, 0.5034, 0.0526], ["Al", 0.5506, 0.0441, 0.6246], ["P", 0.8808, 0.2359, 0.8131], ["P", 0.3151, 0.1151, 0.6008], ["P", 0.1674, 0.5868, 0.8283], ["O", 0.6342, 0.3081, 0.1481], ["O", 0.8316, 0.5988, 0.7759], ["Al", 0.3907, 0.2655, 0.7843], ["P", 0.3073, 0.7478, 0.2122], ["O", 0.9355, 0.2473, 0.6919], ["Al", 0.0795, 0.849, 0.1852], ["O", 0.8884, 0.0708, 0.5977], ["Al", 0.701, 0.7681, 0.2463], ["O", 0.8318, 0.9941, 0.384], ["O", 0.2023, 0.5153, 0.3972], ["O", 0.8218, 0.847, 0.5527], ["Al", 0.6057, 0.6481, 0.0307], ["O", 0.5777, 0.5695, 0.4597], ["O", 0.2506, 0.6052, 0.9215], ["Al", 0.2802, 0.9692, 0.2802], ["O", 0.2562, 0.048, 0.6997], ["O", 0.3796, 0.4605, 0.0642], ["O", 0.1142, 0.1669, 0.2763], ["O", 0.8581, 0.783, 0.945], ["O", 0.6091, 0.173, 0.6028], ["O", 0.3269, 0.634, 0.5535], ["O", 0.6127, 0.708, 0.1563], ["P", 0.3004, 0.3753, 0.1116], ["O", 0.2439, 0.4339, 0.2162], ["O", 0.6449, 0.0786, 0.4103], ["O", 0.1708, 0.0363, 0.8838], ["P", 0.7554, 0.2815, 0.2021], ["P", 0.3505, 0.5863, 0.6663], ["Al", 0.6718, 0.2189, 0.4611], ["O", 0.7536, 0.2471, 0.3189], ["O", 0.234, 0.5557, 0.7174], ["O", 0.5843, 0.3298, 0.4411], ["P", 0.0991, 0.8462, 0.4204], ["O", 0.6386, 0.9339, 0.5983], ["O", 0.4059, 0.665, 0.7429], ["O", 0.3231, 0.095, 0.3138], ["O", 0.4142, 0.4764, 0.6547], ["P", 0.495, 0.9417, 0.8531]]}, "structure_after_r2scan": {"lattice_angstrom": [[12.373, 0.294, -0.186], [0.294, 12.334, 0.042], [-0.186, 0.042, 11.865]], "sites_fractional": [["O", 0.5085, 0.8251, 0.7861], ["O", 0.7595, 0.5752, 0.5503], ["O", 0.9693, 0.206, 0.4813], ["P", 0.0776, 0.0932, 0.1858], ["Al", 0.0857, 0.1463, 0.925], ["O", 0.0817, 0.6663, 0.8041], ["O", 0.3957, 0.4583, 0.3676], ["P", 0.7124, 0.0025, 0.3332], ["Al", 0.2373, 0.642, 0.4386], ["O", 0.0277, 0.8353, 0.3155], ["Al", 0.8932, 0.9548, 0.5119], ["O", 0.7213, 0.0477, 0.2134], ["O", 0.1484, 0.9804, 0.1904], ["Al", 0.7373, 0.5336, 0.6938], ["Al", 0.6769, 0.2576, 0.6907], ["Al", 0.2342, 0.1772, 0.3673], ["P", 0.7094, 0.8348, 0.6073], ["O", 0.4172, 0.0525, 0.5619], ["Al", 0.365, 0.5961, 0.0089], ["O", 0.2311, 0.1386, 0.5125], ["O", 0.5317, 0.3127, 0.7735], ["O", 0.0285, 0.9076, 0.5088], ["P", 0.1976, 0.3668, 0.8949], ["P", 0.2964, 0.0544, 0.8326], ["O", 0.8115, 0.8079, 0.1572], ["O", 0.8972, 0.3385, 0.8702], ["O", 0.5825, 0.4853, 0.2503], ["Al", 0.5375, 0.4552, 0.3886], ["O", 0.3462, 0.8567, 0.2232], ["P", 0.8968, 0.1859, 0.5733], ["O", 0.4823, 0.6322, 0.9505], ["O", 0.8163, 0.216, 0.1228], ["O", 0.7781, 0.2386, 0.5573], ["O", 0.1385, 0.2659, 0.8725], ["O", 0.5498, 0.9366, 0.9635], ["P", 0.6514, 0.4412, 0.1589], ["P", 0.6808, 0.6395, 0.4721], ["O", 0.1825, 0.756, 0.168], ["O", 0.5974, 0.5744, 0.7371], ["O", 0.6837, 0.4011, 0.678], ["O", 0.1271, 0.4653, 0.8472], ["O", 0.7294, 0.6781, 0.364], ["O", 0.6563, 0.6977, 0.9076], ["Al", 0.8317, 0.0711, 0.133], ["O", 0.3626, 0.6769, 0.1268], ["O", 0.8293, 0.9716, 0.0302], ["O", 0.7278, 0.8031, 0.729], ["O", 0.9875, 0.8468, 0.0729], ["O", 0.7749, 0.4094, 0.2009], ["O", 0.1294, 0.7308, 0.4699], ["P", 0.864, 0.8513, 0.0511], ["P", 0.2798, 0.4293, 0.3458], ["O", 0.6647, 0.8906, 0.3239], ["O", 0.643, 0.7448, 0.5424], ["O", 0.3647, 0.9501, 0.86], ["O", 0.9625, 0.058, 0.1964], ["O", 0.2004, 0.9037, 0.3997], ["O", 0.0926, 0.1463, 0.0721], ["O", 0.3097, 0.3657, 0.8463], ["Al", 0.5321, 0.6834, 0.8179], ["Al", 0.5491, 0.4433, 0.7155], ["O", 0.308, 0.6871, 0.3252], ["Al", 0.7782, 0.7146, 0.8416], ["O", 0.9547, 0.138, 0.8717], ["O", 0.3581, 0.1539, 0.8629], ["O", 0.3539, 0.2291, 0.6502], ["O", 0.2049, 0.3853, 0.0258], ["O", 0.5258, 0.0251, 0.7675], ["O", 0.2588, 0.3146, 0.3775], ["O", 0.769, 0.1989, 0.7917], ["O", 0.3506, 0.2729, 0.1408], ["O", 0.6474, 0.5068, 0.0532], ["Al", 0.5508, 0.0454, 0.6241], ["P", 0.8863, 0.2345, 0.8136], ["P", 0.3205, 0.1218, 0.6001], ["P", 0.1694, 0.5865, 0.8234], ["O", 0.6323, 0.3134, 0.145], ["O", 0.8225, 0.5967, 0.7817], ["Al", 0.4012, 0.2673, 0.7849], ["P", 0.301, 0.7439, 0.2109], ["O", 0.9369, 0.2387, 0.6888], ["Al", 0.0776, 0.8515, 0.182], ["O", 0.8818, 0.0645, 0.6024], ["Al", 0.7017, 0.7726, 0.2454], ["O", 0.8285, 0.9922, 0.3838], ["O", 0.2022, 0.5096, 0.4021], ["O", 0.8174, 0.8448, 0.552], ["Al", 0.6044, 0.651, 0.0315], ["O", 0.5774, 0.5777, 0.4537], ["O", 0.2516, 0.6022, 0.9197], ["Al", 0.2743, 0.9612, 0.2897], ["O", 0.268, 0.0563, 0.7009], ["O", 0.3848, 0.462, 0.0613], ["O", 0.1137, 0.1633, 0.282], ["O", 0.8467, 0.7862, 0.9457], ["O", 0.6036, 0.1712, 0.6017], ["O", 0.3293, 0.6313, 0.5508], ["O", 0.6151, 0.7106, 0.1576], ["P", 0.3095, 0.3821, 0.1121], ["O", 0.2523, 0.4452, 0.2139], ["O", 0.6428, 0.0808, 0.4036], ["O", 0.1881, 0.0488, 0.8878], ["P", 0.7501, 0.2812, 0.2054], ["P", 0.3506, 0.5838, 0.6672], ["Al", 0.6629, 0.2163, 0.4577], ["O", 0.7479, 0.2426, 0.3231], ["O", 0.2354, 0.5566, 0.7121], ["O", 0.5853, 0.3355, 0.4428], ["P", 0.0968, 0.8448, 0.425], ["O", 0.6367, 0.9357, 0.5901], ["O", 0.4, 0.6614, 0.7469], ["O", 0.3216, 0.0831, 0.3127], ["O", 0.4162, 0.4751, 0.6596], ["P", 0.5021, 0.9318, 0.85]]}, "run_times": ["r²SCAN and HSE06 on the channel's crystal in our DFT code (8 atoms): 279 s on 16 vCPUs (AMD EPYC).", "melt, quench and vibrations of the glass with PET-MAD, 6 runs (114 atoms): 1,860 to 2,666 s each on 4 vCPUs (AMD EPYC, Intel Xeon).", "r²SCAN relaxation of the glass in our DFT code, 6 runs (114 atoms): 264 to 468 s each on 16 vCPUs (AMD EPYC, Intel Xeon).", "levels of the glass in our DFT code, once with HSE06 and twice with dielectric-dependent PBE0, 6 runs (114 atoms): 201 to 422 s each on 16 vCPUs (AMD EPYC).", "melt and quench of the insulator on the channel with PET-MAD, 10 runs (256 atoms): 673 to 1,844 s each on 16 vCPUs (AMD EPYC, Intel Xeon).", "r²SCAN relaxation of the stack in our DFT code, 10 runs (256 atoms): 275 to 717 s each on 16 vCPUs (AMD EPYC, Intel Xeon)."]}